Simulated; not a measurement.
{"formula": "KGdSiS4", "space_group": "P2_1", "property": "effective masses", "method": {"name": "r²SCAN+rVV10 without spin–orbit coupling or phonons, as the bare bands' conductivity masses, averaged over each edge's carriers at 300 K", "program": "The DFT code and BoltzTraP2 26.3.1"}, "notes": ["A carrier's mass is the harmonic mean over directions.", "The distance to the next band is the least at one k-point, among the states within 0.1 eV of the edge.", "Spin–orbit coupling on its heavy atoms can change the masses markedly.", "The moments are held in their order, which a real crystal may have lost at 300 K. Another order, even of nearly the same energy, can halve or double a heavy mass.", "Values are capped at 50 mₑ. A heavier mass is only rough, and the interpolation's noise can make it far too light.", "Coordinates of k are in the reciprocal axes of the conventional cell.", "The remaining notes are on the crystal's structure and ground state.", "The gap in r²SCAN+rVV10 is typically 20 to 30% too narrow, by our tests.", "r²SCAN+rVV10 can choose the wrong magnetic order, or give one to a crystal that really has none."], "caution": "Some of these results are doubtful; see the notes after them.", "structure": {"cell": {"a": 6.402, "b": 6.585, "c": 8.503, "beta": 107.82}, "sites": [["K", "2a", 0.2299, 0, 0.4348], ["Gd", "2a", 0.2703, 0.9824, 0.949], ["Si", "2a", 0.2821, 0.5166, 0.1803], ["S", "2a", 0.0864, 0.5159, 0.3377], ["S", "2a", 0.0847, 0.5641, 0.932], ["S", "2a", 0.48, 0.2513, 0.2099], ["S", "2a", 0.4791, 0.2516, 0.773]], "relaxed_in": "r²SCAN+rVV10", "starting_structure": "a calculated one from the Open Quantum Materials Database"}, "values": {"electron_mass_mₑ": "over 50", "electron_masses_by_direction_mₑ": {"at 8° from a": "over 50", "along b": "over 50", "at 8° from the normal to the ab plane": "over 50"}, "electron_density_of_states_mass_mₑ": 32, "effective_density_of_conduction_states_at_300_K_per_cm3": 4.6e+21, "conduction_bottom_at": "zone-boundary point k = (0.5, 0.5, 0)", "distance_to_the_next_conduction_band_of_its_spin_eV": 0.01, "hole_mass_mₑ": 1.3, "hole_masses_by_direction_mₑ": {"along b": 0.49, "at 6° from [10−1]": 6.2, "at 11° from [101]": 12}, "hole_density_of_states_mass_mₑ": 4.2, "effective_density_of_valence_states_at_300_K_per_cm3": 2.2e+20, "valence_top_at": "Γ", "distance_to_the_next_valence_band_of_its_spin_eV": 0.03}, "ground_state": {"method": "r²SCAN+rVV10", "program": "dft", "energy_above_hull_meV_per_atom": 0, "magnetic_order": "antiferromagnetic", "kind_of_order_is_decided_in_this_method": false}, "notes_on_the_results": {"notes": ["Electrons, whose edge lies at the zone-boundary point k = (0.5, 0.5, 0): 140 mₑ at 8° from a, 260 along b and 310 at 8° from the normal to the ab plane, with a harmonic mean of 210. Their density-of-states mass, with all bands and valleys, is 32.3 mₑ. At the edge's own wavevector, the next band of its spin lies 0.06 eV higher. Among the states within 0.1 eV of the edge, that vertical distance falls to about 0.01 eV.", "HSE06 puts the conduction bottom at zone-boundary point k = (0.5, 0, 0), so the electrons' masses may differ from these.", "The conduction bottom is probably gadolinium's empty 4f level, as it chiefly was in 161 of the 162 similar crystals with such heavy electrons whose edges we analysed. The electrons' masses then depend strongly on where that level falls, and in one repeat a second code's was nearly three times as heavy.", "The remaining notes are on the crystal's structure and ground state.", "The magnetic order is undecided, since the lowest states are too close to rank with confidence."], "on_the_method": {"known_error": "We have no test on magnets or on bands as narrow as its electrons', whose masses depend strongly on the functional, and whose real carriers often hop as small polarons."}}, "run_times": {"this_property": ["r²SCAN+rVV10 single point with band energies, 5 runs (14 atoms, 120 k-points, spin-polarised): from 26 s (bands at 82 k-points) to 2.1 min (bands at 299 k-points) on 16 vCPUs, summing to 6.4 min.", "BoltzTraP2, band interpolation and Boltzmann transport (14 atoms, 26 bands, 608 irreducible k-points): 9 s on 4 vCPUs (AMD EPYC).", "Together these used 1.7 vCPU-hours."]}}